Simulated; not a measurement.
{"formula": "HfGeO4", "space_group": "I4_1/a", "property": "core-level binding energy in X-ray photoemission", "of": {"line": "Ge 3d5/2"}, "method": {"name": "HSE06 without the valence electrons' spin–orbit coupling, with a core electron taken out of one atom in a supercell of 96 atoms, and the valence electrons relaxed (ΔSCF)", "program": "our DFT code", "known_error": "In our tests without moments, this calculation in HSE06 put 15 measured lines of elements past Ti too low by 0.4 to 2.8 eV, so only differences between one element's crystals should be set against measurements."}, "notes": ["The hole leaves the supercell charged. Our DFT code adds 0.47 eV for its periodic images, with the electrons' permittivity of 4.2 to 4.4 that it gives in r²SCAN.", "Counted from the valence band's top, an energy tells as much of that top as of the atom's charge, and a spectrum that is counted from the Fermi level would lie higher.", "The energies are the calculation's own, with no measured line to set their scale. In the supercell, our DFT code's search for a lower state of the electrons was off. Satellites, vibrations and surfaces are left out.", "The remaining notes are on the crystal's structure and ground state.", "The gap in r²SCAN is typically 20 to 30% too narrow, by our tests."], "values": {"binding_energy_from_the_valence_band_top_eV": 28.37, "counted_from": "the valence band's top"}, "structure": {"origin_choice": 2, "cell": {"a": 4.854, "c": 10.52}, "sites": [["Hf", "4a", 0, 0.25, 0.125], ["Ge", "4b", 0, 0.25, 0.625], ["O", "16f", 0.1725, 0.0183, 0.2933]], "relaxed_in": "r²SCAN", "starting_structure": "a measured one from the Crystallography Open Database"}, "ground_state": {"method": "r²SCAN", "program": "our DFT code", "energy_above_hull_meV_per_atom": 0, "magnetic_order": "none"}, "notes_on_the_results": {"notes": ["The same calculation in plain r²SCAN gives 29.99 eV. Part of that difference is the core's own, and alike in all of the element's crystals.", "The remaining notes are on the crystal's structure and ground state.", "An estimate puts this formula's other structure higher. It rests on a stored DFT result in VASP's r²SCAN+D4, shifted by a fit to the scale of our DFT code's r²SCAN. Only the shift depends on a structure that a learned potential relaxed."]}, "run_times": {"this_property": ["Our DFT code, HSE06 single point (12 atoms, 72 k-points): 9 s on 16 vCPUs (AMD EPYC).", "Our DFT code, r²SCAN DFPT permittivity and Born charges with their ground state (12 atoms, 75 k-points, 75-point k-mesh for the density and further k-points of its own for the field's response): 6 s on 16 vCPUs (AMD EPYC).", "pydefect, image-charge correction: 2 s on 4 vCPUs (Intel Xeon).", "Our DFT code, HSE06 ΔSCF core-level binding energy from a ground state and a spin-polarised core-hole run (96 atoms, 9 k-points): 23 min on 32 vCPUs (AMD EPYC).", "Our DFT code, r²SCAN single point (12 atoms, 72 k-points): 6 s on 4 vCPUs (AMD EPYC).", "Our DFT code, r²SCAN ΔSCF core-level binding energy from a ground state and a spin-polarised core-hole run (96 atoms, 9 k-points): 2.3 min on 16 vCPUs (AMD EPYC).", "Together these used 13 vCPU-hours."]}}